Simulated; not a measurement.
{"material": "amorphous Be₀.₈Si₀.₂O₁.₂ on monolayer WS₂", "family": "amorphous insulators on monolayer channels", "design": {"channel": "WS2", "host": "Be", "guest": "Si", "share": 0.2, "nitrogen": 0}, "what": "one periodic stack of amorphous Be₀.₈Si₀.₂O₁.₂ and monolayer WS₂, with two interfaces", "formula": "Be56W12H8O88S24Si14", "method": "A stack is periodic, with one perfect trigonal prismatic sheet of 12 formula units between the two faces of a film of the insulator. The film was melted and quenched alone by the learned potential PET-MAD, with every mass set to 25 u, and four hydrogens on each face, which extra anions balance (two H₂O in an oxide). Restraints kept it within 21 Å, the anions apart, and each hydrogen on an anion near its face. That potential, with D3's dispersion, laid the sheet on the film and set the stack's height. Then r²SCAN+rVV10 relaxed its atoms for up to about eight steps at Γ, and r²SCAN at one other k-point lined up the sheet and the film's middle by the potentials at their atoms. The insulator's edges are medians over 6 cells of the glass alone, which PET-MAD quenched and r²SCAN relaxed. They are from PBE0 with 1/ε∞ of exact exchange, in one snapshot of PET-MAD's zero-point and 300 K vibrations. The sheet is cut from the 2H crystal, as r²SCAN+rVV10 relaxes that. Its edges are the free sheet's in HSE06, each moved as spin–orbit coupling moves r²SCAN's. The code is our DFT code, but for the crystal, the spin–orbit shifts and the glass's ε∞, which are VASP's.", "check_against_measurements": {"summary": "This method failed its check, against 20 barriers for holes by photoemission on MoS₂ and WS₂ of one or more layers. A change of insulator was 1.31 eV off (root mean square), where 0.5 was allowed and predicting no change gives 1.28. The values were 1.0 eV off, and the worst, one each of TiO₂ and ZnO, 2.5 eV. Three changes of channel on silica were 0.95 eV off, against 0.57. Six conduction edges by internal photoemission were from 0.4 eV too low to 1.4 eV too high. These figures are from before hydrogen was tethered to the anions in the melt. The channel's gap, which the barrier for electrons subtracts, is unchecked, as are the density, the permittivity and the bonds.", "properties": {}}, "caveats": ["The barriers rest on the dipoles of the film's faces, which the potential and the assumed amount of hydrogen set, and the standard errors leave that out. The potential feels no long-range field, and nothing keeps a film unpolarised. So a stack's barriers are for the film's middle, between faces whose own can differ by 2 eV. An insulator that is grown on a sheet may meet it quite differently, and its screening of the sheet's gap isn't included.", "A stack has a gap if r²SCAN gives it over 0.3 eV at its one k-point. The others are averaged in, and the mean is unsound if they are the majority.", "By our own rule, a cell is partly crystallised if its cations' strongest Bragg peak is over half a perfect crystal's. Glassy ones have 0.15 to 0.4 of it, and some lie between.", "The hybrid's gaps of these glasses can miss those of real films by about 2 eV either way. Silica's is 9.9 eV against a measured 8.9 (Afanas'ev and Stesmans, 2000).", "The quick quench leaves defects in some films, such as molecules of water, or silicon with under four anions."], "this_stack": {"electron_barrier_ev": 2.874, "hole_barrier_ev": 3.391, "r2scan_gap_at_one_k_point_ev": 2.487}, "mean_of_all_stacks": {"electron_barrier_ev": 2.983, "hole_barrier_ev": 3.281, "percent_with_a_gap": 100.0}, "partly_crystallised": false, "strongest_bragg_peak_of_the_cations": 0.176, "closest_pair_across_without_hydrogen": {"atoms": "S–O", "angstrom": 2.93}, "hydrogens_on_no_anion": 0, "oxygens_with_two_or_more_hydrogens": 0, "silicons_with_under_four_anions": 0, "quench_ps": 14.7, "structure_from_learned_potential": {"lattice_angstrom": [[10.97, 0.0, 0.0], [-5.485, 9.5, 0.0], [0.0, 0.0, 26.351]], "sites_fractional": [["W", 0.1691, 0.6691, 0.0616], ["S", 0.834, 0.3349, 0.003], ["S", 0.8375, 0.3378, 0.12], ["W", 0.3358, 0.0024, 0.0621], ["S", 0.0027, 0.6693, 0.0022], ["S", 0.0024, 0.6689, 0.1209], ["W", 0.1684, 0.1685, 0.062], ["S", 0.836, 0.8357, 0.0024], ["S", 0.8354, 0.8353, 0.121], ["W", 0.3354, 0.5023, 0.0617], ["S", 0.0022, 0.1689, 0.0024], ["S", 0.0017, 0.1698, 0.121], ["W", 0.5025, 0.8355, 0.0616], ["S", 0.1692, 0.5025, 0.0023], ["S", 0.1683, 0.5023, 0.1208], ["W", 0.5021, 0.3356, 0.0619], ["S", 0.1694, 0.0025, 0.0027], ["S", 0.1688, 0.0022, 0.1215], ["W", 0.6688, 0.6687, 0.0616], ["S", 0.3349, 0.335, 0.0026], ["S", 0.3352, 0.3359, 0.1211], ["W", 0.8358, 0.0022, 0.0618], ["S", 0.502, 0.6687, 0.0022], ["S", 0.5022, 0.669, 0.121], ["W", 0.6686, 0.1686, 0.0619], ["S", 0.3362, 0.8366, 0.0025], ["S", 0.3359, 0.8356, 0.121], ["W", 0.8355, 0.5033, 0.0614], ["S", 0.5026, 0.1688, 0.0028], ["S", 0.5031, 0.1697, 0.1213], ["W", 0.0025, 0.8357, 0.0618], ["S", 0.6681, 0.5017, 0.0023], ["S", 0.6691, 0.5025, 0.1209], ["W", 0.0028, 0.3357, 0.0613], ["S", 0.6695, 0.0026, 0.0025], ["S", 0.6691, 0.0025, 0.121], ["O", 0.5272, 0.262, 0.3733], ["Be", 0.5006, 0.5549, 0.6958], ["O", 0.7323, 0.2083, 0.2188], ["Be", 0.7723, 0.9863, 0.7632], ["Be", 0.2727, 0.0206, 0.6853], ["Be", 0.9002, 0.3806, 0.4408], ["O", 0.2322, 0.5285, 0.6588], ["Be", 0.3401, 0.8664, 0.7433], ["O", 0.2167, 0.3467, 0.5912], ["Be", 0.1249, 0.5934, 0.7787], ["O", 0.6742, 0.7044, 0.5094], ["Be", 0.0835, 0.3213, 0.5623], ["O", 0.6022, 0.2054, 0.7942], ["O", 0.2478, 0.8367, 0.4591], ["Si", 0.393, 0.8265, 0.4563], ["O", 0.5979, 0.3421, 0.6559], ["Be", 0.7031, 0.105, 0.6771], ["O", 0.7794, 0.2972, 0.4021], ["O", 0.5942, 0.513, 0.3352], ["Be", 0.6033, 0.8096, 0.5138], ["O", 0.3824, 0.6151, 0.5762], ["O", 0.9314, 0.079, 0.7549], ["O", 0.2496, 0.5051, 0.3608], ["O", 0.7491, 0.5082, 0.8077], ["Si", 0.6871, 0.0285, 0.582], ["O", 0.6052, 0.0574, 0.6286], ["O", 0.1602, 0.8731, 0.5548], ["Be", 0.1708, 0.8241, 0.4066], ["O", 0.1245, 0.0056, 0.4856], ["Be", 0.9408, 0.4562, 0.6007], ["Si", 0.7839, 0.693, 0.5485], ["O", 0.0456, 0.4215, 0.4247], ["O", 0.6954, 0.8163, 0.7688], ["Be", 0.7, 0.1613, 0.8232], ["O", 0.0658, 0.4508, 0.7378], ["O", 0.969, 0.3557, 0.9053], ["O", 0.9507, 0.0114, 0.4037], ["O", 0.8498, 0.9788, 0.318], ["Be", 0.1295, 0.5724, 0.6379], ["O", 0.3434, 0.2705, 0.4951], ["O", 0.8771, 0.3772, 0.2993], ["Be", 0.3734, 0.4037, 0.467], ["Be", 0.7009, 0.9897, 0.3201], ["Be", 0.6455, 0.9622, 0.4284], ["Si", 0.3214, 0.2874, 0.722], ["O", 0.4821, 0.5189, 0.4246], ["Be", 0.6145, 0.4074, 0.7099], ["O", 0.0664, 0.6446, 0.2713], ["O", 0.184, 0.7388, 0.7536], ["Si", 0.7202, 0.2578, 0.2759], ["O", 0.0662, 0.2749, 0.8298], ["O", 0.8931, 0.8503, 0.5741], ["Be", 0.5671, 0.3579, 0.3257], ["Be", 0.0603, 0.9421, 0.5566], ["Be", 0.2796, 0.5304, 0.3016], ["O", 0.7922, 0.4262, 0.5801], ["Be", 0.4656, 0.7468, 0.2858], ["O", 0.8755, 0.3914, 0.4964], ["Si", 0.3325, 0.4974, 0.6164], ["Be", 0.1746, 0.198, 0.6214], ["O", 0.7331, 0.735, 0.4022], ["Be", 0.1834, 0.7519, 0.5733], ["O", 0.5777, 0.8227, 0.8679], ["Be", 0.6622, 0.985, 0.8684], ["Be", 0.4384, 0.2191, 0.6306], ["O", 0.4343, 0.7659, 0.5038], ["O", 0.8448, 0.311, 0.8162], ["O", 0.5479, 0.7151, 0.6911], ["Be", 0.7011, 0.7484, 0.7157], ["O", 0.5821, 0.2494, 0.4742], ["Be", 0.787, 0.8926, 0.3747], ["Be", 0.3541, 0.5539, 0.4173], ["Si", 0.9916, 0.0945, 0.3476], ["Si", 0.6397, 0.3145, 0.4175], ["O", 0.2188, 0.9197, 0.2992], ["Be", 0.8412, 0.2614, 0.3484], ["O", 0.6889, 0.5831, 0.5932], ["O", 0.3484, 0.8423, 0.5878], ["Be", 0.5899, 0.8384, 0.8049], ["O", 0.7137, 0.1403, 0.3165], ["O", 0.0976, 0.5375, 0.8309], ["O", 0.3001, 0.2073, 0.6654], ["O", 0.137, 0.1165, 0.3268], ["O", 0.138, 0.9361, 0.3917], ["O", 0.0953, 0.5976, 0.5836], ["O", 0.4687, 0.3, 0.742], ["O", 0.6029, 0.8634, 0.5697], ["Be", 0.2756, 0.6675, 0.3663], ["O", 0.6692, 0.1194, 0.8877], ["O", 0.4356, 0.5931, 0.2832], ["O", 0.976, 0.5088, 0.6593], ["Be", 0.055, 0.1787, 0.7891], ["O", 0.672, 0.9897, 0.7139], ["O", 0.6666, 0.9313, 0.3755], ["Si", 0.0005, 0.3722, 0.8434], ["Be", 0.9327, 0.2019, 0.6367], ["O", 0.705, 0.4864, 0.4227], ["O", 0.8723, 0.6396, 0.517], ["O", 0.848, 0.2423, 0.6824], ["O", 0.7036, 0.0176, 0.8124], ["Be", 0.7863, 0.5886, 0.7544], ["Be", 0.5562, 0.1015, 0.4947], ["O", 0.4473, 0.4756, 0.6452], ["O", 0.7894, 0.419, 0.733], ["O", 0.6999, 0.9045, 0.469], ["Be", 0.7398, 0.3601, 0.7928], ["O", 0.1608, 0.7159, 0.3673], ["Si", 0.6487, 0.4198, 0.6006], ["O", 0.2681, 0.4537, 0.4621], ["Be", 0.3253, 0.9779, 0.5752], ["Be", 0.7216, 0.7821, 0.4572], ["O", 0.5065, 0.2968, 0.5729], ["O", 0.0525, 0.1788, 0.66], ["Be", 0.2006, 0.1518, 0.5173], ["O", 0.0261, 0.2727, 0.5093], ["Be", 0.2321, 0.9445, 0.4989], ["Be", 0.9502, 0.8262, 0.6954], ["O", 0.3604, 0.0239, 0.7367], ["O", 0.4557, 0.8178, 0.7715], ["O", 0.3965, 0.0577, 0.5227], ["O", 0.8288, 0.0475, 0.6106], ["Be", 0.4566, 0.2325, 0.5156], ["Be", 0.017, 0.4913, 0.2767], ["Si", 0.5258, 0.837, 0.7151], ["O", 0.9876, 0.2444, 0.3527], ["O", 0.6015, 0.8811, 0.2746], ["O", 0.3223, 0.7278, 0.3051], ["Si", 0.6288, 0.5623, 0.3936], ["O", 0.333, 0.4424, 0.7289], ["O", 0.9545, 0.3151, 0.5908], ["O", 0.6505, 0.5668, 0.7194], ["O", 0.1143, 0.9021, 0.691], ["Be", 0.0994, 0.3879, 0.3775], ["Be", 0.4335, 0.9457, 0.6371], ["O", 0.146, 0.1001, 0.5728], ["O", 0.9245, 0.7176, 0.738], ["O", 0.61, 0.3101, 0.2783], ["O", 0.1754, 0.1813, 0.7509], ["O", 0.4039, 0.8519, 0.6852], ["O", 0.8314, 0.844, 0.6746], ["Be", 0.4273, 0.765, 0.5645], ["O", 0.7087, 0.1294, 0.5334], ["Be", 0.0681, 0.9885, 0.4295], ["Be", 0.4729, 0.1609, 0.7619], ["O", 0.3799, 0.7178, 0.4115], ["Be", 0.2071, 0.4652, 0.7126], ["O", 0.5242, 0.9889, 0.4482], ["Be", 0.1127, 0.3846, 0.4695], ["Be", 0.0848, 0.7852, 0.7333], ["Si", 0.9142, 0.4004, 0.7066], ["Be", 0.8479, 0.4934, 0.5246], ["O", 0.1383, 0.4509, 0.2691], ["Be", 0.846, 0.9114, 0.6222], ["Si", 0.1857, 0.7632, 0.3053], ["Be", 0.038, 0.1185, 0.713], ["Be", 0.8777, 0.2685, 0.528], ["Be", 0.1739, 0.9989, 0.3361], ["O", 0.366, 0.0477, 0.6315], ["H", 0.1015, 0.3508, 0.2684], ["H", 0.6656, 0.21, 0.1954], ["H", 0.6648, 0.8711, 0.252], ["H", 0.4997, 0.5635, 0.2984], ["H", 0.7455, 0.1887, 0.9081], ["H", 0.9882, 0.4434, 0.9203], ["H", 0.5033, 0.758, 0.8894], ["H", 0.6965, 0.5217, 0.8337]]}, "structure_after_r2scan": {"lattice_angstrom": [[10.97, 0.0, 0.0], [-5.485, 9.5, 0.0], [0.0, 0.0, 26.351]], "sites_fractional": [["W", 0.1839, 0.6972, 0.0668], ["S", 0.8497, 0.3643, 0.0079], ["S", 0.8527, 0.3666, 0.1256], ["W", 0.3506, 0.0303, 0.067], ["S", 0.0176, 0.6977, 0.0071], ["S", 0.0176, 0.6976, 0.1265], ["W", 0.1839, 0.1971, 0.0671], ["S", 0.8509, 0.8639, 0.0073], ["S", 0.8508, 0.8638, 0.1264], ["W", 0.3505, 0.5303, 0.0669], ["S", 0.0177, 0.1971, 0.0073], ["S", 0.0172, 0.1976, 0.1266], ["W", 0.5169, 0.8633, 0.0666], ["S", 0.1842, 0.5307, 0.0071], ["S", 0.184, 0.5306, 0.1264], ["W", 0.5175, 0.3641, 0.0671], ["S", 0.1843, 0.0308, 0.0074], ["S", 0.1839, 0.0304, 0.1266], ["W", 0.6839, 0.6972, 0.0668], ["S", 0.3507, 0.3635, 0.0075], ["S", 0.3506, 0.364, 0.1266], ["W", 0.8512, 0.0306, 0.0669], ["S", 0.517, 0.6967, 0.0071], ["S", 0.5171, 0.6972, 0.1264], ["W", 0.6841, 0.197, 0.0671], ["S", 0.3504, 0.864, 0.0072], ["S", 0.3506, 0.8633, 0.1265], ["W", 0.8508, 0.5319, 0.0668], ["S", 0.5174, 0.1972, 0.0076], ["S", 0.5171, 0.1971, 0.1266], ["W", 0.0177, 0.8641, 0.0669], ["S", 0.6834, 0.5305, 0.0073], ["S", 0.6842, 0.5311, 0.1266], ["W", 0.0178, 0.364, 0.0666], ["S", 0.6846, 0.0305, 0.0074], ["S", 0.6835, 0.0285, 0.1259], ["O", 0.5236, 0.2577, 0.3726], ["Be", 0.4982, 0.549, 0.6943], ["O", 0.7363, 0.2055, 0.2194], ["Be", 0.768, 0.9802, 0.7629], ["Be", 0.2682, 0.0101, 0.6848], ["Be", 0.8972, 0.3765, 0.4397], ["O", 0.2282, 0.5219, 0.6576], ["Be", 0.3338, 0.8571, 0.7429], ["O", 0.2128, 0.34, 0.59], ["Be", 0.1185, 0.5842, 0.7784], ["O", 0.6727, 0.6997, 0.5085], ["Be", 0.0803, 0.3153, 0.5609], ["O", 0.5971, 0.1976, 0.7939], ["O", 0.2454, 0.832, 0.4567], ["Si", 0.3904, 0.8216, 0.4542], ["O", 0.5949, 0.3358, 0.6554], ["Be", 0.6982, 0.0981, 0.6763], ["O", 0.7758, 0.2911, 0.4015], ["O", 0.594, 0.5089, 0.3341], ["Be", 0.6014, 0.8049, 0.5122], ["O", 0.3762, 0.6078, 0.5743], ["O", 0.9272, 0.0741, 0.7544], ["O", 0.2473, 0.5006, 0.3582], ["O", 0.7422, 0.5002, 0.8075], ["Si", 0.6835, 0.022, 0.5808], ["O", 0.6011, 0.0504, 0.6274], ["O", 0.1567, 0.8668, 0.5532], ["Be", 0.1681, 0.818, 0.4041], ["O", 0.1288, 0.0056, 0.4819], ["Be", 0.937, 0.4488, 0.6002], ["Si", 0.7808, 0.6867, 0.5479], ["O", 0.0425, 0.4179, 0.4229], ["O", 0.6921, 0.8097, 0.768], ["Be", 0.694, 0.1534, 0.8238], ["O", 0.0617, 0.4426, 0.7372], ["O", 0.9643, 0.3464, 0.9059], ["O", 0.9513, 0.0094, 0.402], ["O", 0.8488, 0.9754, 0.3165], ["Be", 0.1253, 0.5667, 0.6373], ["O", 0.3423, 0.2678, 0.4948], ["O", 0.8762, 0.3745, 0.2996], ["Be", 0.3716, 0.3989, 0.4652], ["Be", 0.6982, 0.9849, 0.3187], ["Be", 0.6453, 0.9587, 0.4271], ["Si", 0.3182, 0.2809, 0.7212], ["O", 0.4816, 0.5162, 0.4232], ["Be", 0.614, 0.4005, 0.7099], ["O", 0.0656, 0.6395, 0.2688], ["O", 0.1778, 0.73, 0.7533], ["Si", 0.7198, 0.2547, 0.2759], ["O", 0.0624, 0.2679, 0.83], ["O", 0.8901, 0.8432, 0.5743], ["Be", 0.5645, 0.3532, 0.3249], ["Be", 0.0568, 0.933, 0.5597], ["Be", 0.2759, 0.5182, 0.2989], ["O", 0.7888, 0.4197, 0.5794], ["Be", 0.4626, 0.7415, 0.2823], ["O", 0.8736, 0.3865, 0.4955], ["Si", 0.3285, 0.4912, 0.615], ["Be", 0.1718, 0.1921, 0.6205], ["O", 0.7338, 0.7319, 0.4011], ["Be", 0.1803, 0.745, 0.5716], ["O", 0.5705, 0.8111, 0.8664], ["Be", 0.6528, 0.9736, 0.8677], ["Be", 0.4343, 0.212, 0.6301], ["O", 0.4321, 0.7616, 0.5018], ["O", 0.8393, 0.3032, 0.8171], ["O", 0.5448, 0.7095, 0.6897], ["Be", 0.6977, 0.7442, 0.7147], ["O", 0.5801, 0.2449, 0.4733], ["Be", 0.7864, 0.8894, 0.3734], ["Be", 0.3521, 0.549, 0.415], ["Si", 0.9908, 0.0912, 0.3458], ["Si", 0.637, 0.3098, 0.4166], ["O", 0.2183, 0.9162, 0.2966], ["Be", 0.8394, 0.2566, 0.3482], ["O", 0.6855, 0.5764, 0.5924], ["O", 0.3455, 0.8362, 0.586], ["Be", 0.5849, 0.8295, 0.8041], ["O", 0.7117, 0.136, 0.3162], ["O", 0.0911, 0.5295, 0.8309], ["O", 0.297, 0.202, 0.6644], ["O", 0.1362, 0.113, 0.3247], ["O", 0.1336, 0.9284, 0.3886], ["O", 0.0906, 0.5914, 0.5829], ["O", 0.4647, 0.2922, 0.7414], ["O", 0.5995, 0.8568, 0.5683], ["Be", 0.2752, 0.6646, 0.3632], ["O", 0.66, 0.1077, 0.8877], ["O", 0.432, 0.5869, 0.2801], ["O", 0.9715, 0.501, 0.6588], ["Be", 0.0512, 0.1728, 0.7888], ["O", 0.6658, 0.9831, 0.7133], ["O", 0.6647, 0.9257, 0.3743], ["Si", 0.9953, 0.3642, 0.8441], ["Be", 0.9293, 0.1955, 0.6357], ["O", 0.7034, 0.4821, 0.4217], ["O", 0.8694, 0.6338, 0.5162], ["O", 0.844, 0.2346, 0.6808], ["O", 0.6976, 0.0097, 0.812], ["Be", 0.7788, 0.5882, 0.756], ["Be", 0.5525, 0.0958, 0.4932], ["O", 0.4443, 0.4708, 0.6436], ["O", 0.7837, 0.4076, 0.7325], ["O", 0.6992, 0.9003, 0.4679], ["Be", 0.7355, 0.3523, 0.7923], ["O", 0.1592, 0.7109, 0.3645], ["Si", 0.6449, 0.413, 0.6001], ["O", 0.2634, 0.4449, 0.4585], ["Be", 0.3225, 0.972, 0.5736], ["Be", 0.7214, 0.7779, 0.4563], ["O", 0.5033, 0.2897, 0.5723], ["O", 0.0491, 0.1727, 0.6591], ["Be", 0.1981, 0.1457, 0.5158], ["O", 0.0235, 0.2677, 0.5077], ["Be", 0.2297, 0.9408, 0.4964], ["Be", 0.9458, 0.8195, 0.6953], ["O", 0.3553, 0.0152, 0.7362], ["O", 0.4496, 0.8077, 0.7704], ["O", 0.3935, 0.052, 0.5214], ["O", 0.8251, 0.0409, 0.6095], ["Be", 0.4542, 0.228, 0.5148], ["Be", 0.0152, 0.4857, 0.2746], ["Si", 0.5201, 0.8297, 0.714], ["O", 0.9861, 0.2404, 0.3514], ["O", 0.6005, 0.8762, 0.273], ["O", 0.3225, 0.7265, 0.3027], ["Si", 0.6285, 0.559, 0.3923], ["O", 0.3296, 0.4357, 0.7277], ["O", 0.9512, 0.3086, 0.5896], ["O", 0.6467, 0.5604, 0.719], ["O", 0.1093, 0.8921, 0.6897], ["Be", 0.0977, 0.3844, 0.3759], ["Be", 0.4294, 0.9383, 0.6358], ["O", 0.1427, 0.0928, 0.5719], ["O", 0.9195, 0.7127, 0.7389], ["O", 0.6082, 0.3053, 0.2777], ["O", 0.1717, 0.1751, 0.7501], ["O", 0.3979, 0.8436, 0.6839], ["O", 0.8279, 0.8384, 0.6741], ["Be", 0.4237, 0.7583, 0.5627], ["O", 0.7059, 0.1231, 0.5322], ["Be", 0.0695, 0.9857, 0.4268], ["Be", 0.4681, 0.1529, 0.7614], ["O", 0.3771, 0.7127, 0.4093], ["Be", 0.204, 0.4592, 0.7116], ["O", 0.5224, 0.9839, 0.4465], ["Be", 0.1087, 0.3784, 0.4674], ["Be", 0.0791, 0.777, 0.733], ["Si", 0.9097, 0.3918, 0.706], ["Be", 0.8456, 0.4878, 0.5241], ["O", 0.1352, 0.4432, 0.2664], ["Be", 0.842, 0.9058, 0.6218], ["Si", 0.1851, 0.7593, 0.3025], ["Be", 0.0343, 0.1154, 0.7126], ["Be", 0.8745, 0.2624, 0.5268], ["Be", 0.1719, 0.994, 0.3335], ["O", 0.3615, 0.0401, 0.6305], ["H", 0.0981, 0.3436, 0.262], ["H", 0.6689, 0.2043, 0.1957], ["H", 0.6646, 0.8694, 0.2498], ["H", 0.498, 0.5595, 0.2949], ["H", 0.7352, 0.1756, 0.9088], ["H", 0.9804, 0.4324, 0.9215], ["H", 0.491, 0.746, 0.886], ["H", 0.6881, 0.5098, 0.834]]}, "definitions": "The barrier for holes is the channel's valence edge less the insulator's, and that for electrons is the insulator's conduction edge less the channel's. By our own rule, the glass's valence edge passes over one filled level for every 20 anions, which in oxides usually puts it 0.2 to 0.7 eV under the highest, and with nitrogen can put it further. Its conduction edge passes over up to as many empty levels that are spread over fewer than ten atoms.", "run_times": ["r²SCAN and HSE06 on the channel in our DFT code, 2 runs (3 to 12 atoms): 22 to 28 s each on 16 vCPUs (AMD EPYC, Intel Xeon).", "melt, quench and vibrations of the glass with PET-MAD, 6 runs (143 atoms): 2,353 to 3,556 s each on 4 vCPUs (AMD EPYC).", "r²SCAN relaxation of the glass in our DFT code, 6 runs (143 atoms): 131 to 321 s each on 16 vCPUs (AMD EPYC, Intel Xeon).", "levels of the glass in our DFT code, once with HSE06 and twice with dielectric-dependent PBE0, 6 runs (143 atoms): 154 to 404 s each on 16 vCPUs (AMD EPYC, Intel Xeon).", "melt and quench of the film with PET-MAD, 16 runs (166 atoms): 2,643 to 6,066 s each on 4 vCPUs (AMD EPYC).", "relaxation of the sheet on the film with PET-MAD and D3, 16 runs (202 atoms): 219 to 972 s each on 4 vCPUs (AMD EPYC, Intel Xeon).", "r²SCAN+rVV10 relaxation of the stack in our DFT code, 16 runs (202 atoms): 45 to 207 s each on 16 vCPUs (AMD EPYC, Intel Xeon)."]}